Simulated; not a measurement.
{"material": "amorphous SiO₂/largely crystalline HfO₂ with an oxide layer of Hg, at 3.6×10¹⁴ cations/cm²", "family": "thinner and thicker dipole layers between amorphous silica and largely crystalline hafnia", "design": {"dopant": "Hg", "codopant": null, "share": 50, "cations": 4}, "added_cations_1e14_per_cm2": {"Hg": 3.63}, "method": "Learned potentials made this structure. NEP89 quenched the two films, and PET-MAD relaxed them, and then, with every mass set to 25 u, melted the middle of the stack at 5000 K, held it at 3200 K for 4.5 ps, cooled it to 1400 K in 9 ps and then to 100 K, and relaxed it. r²SCAN at 500 eV (PAW, Γ point, dipole correction) then relaxed it for up to 12 steps, towards 0.12 eV/Å. Atoms tagged 0 stayed where the potentials put them, and those tagged 2 moved as one body. The undoped stacks' and crystalline oxides' values were calculated beforehand in the DFT code, with the same PAW files. A threshold shift is the vacuum step of a blank, which is the same stack with a layer of HfO₂, less this stack's. The blank's layer has as many cations as this one. What HSE06 adds to the blank is taken from a blank with eight. No cell was tested for whether bonds still join the silica to the hafnia.", "check_against_measurements": "At this dose the method failed its check. With La, Al and Y, mean shifts from the blank were 0.165 V off, where predicting no shift gives 0.166, though the three came out in the measured order. From the stack with no layer, which wasn't the check's zero, they were 0.05 V off. The measured values were interpolated or scaled from other doses, and the other elements and quantities are unchecked at this one. No measured shift was compared for Hg.", "limits": "There is no silicon channel, gate metal or fixed charge, and the layer was put at the interface by hand. The potentials have no explicit long-range electrostatics. PET-MAD's energies favour large dipoles more than r²SCAN's do, so it probably exaggerates differences between layers. The slab's free faces can set its gap. The melt's height is fixed by an assumed volume for each oxide, which the added thickness mostly repeats.", "note": "This is one small glass. Its step scatters from glass to glass by 0.6 to 1.2 V, depending on the layer, so only the mean of many is a prediction. A state's shares are as the DFT code divides it among the atoms, and another division would give other shares.", "zero_of_the_shifts": "The blank only adds HfO₂ to HfO₂, which should shift nothing, yet its vacuum step lies 0.21 ± 0.05 V from that of the stack with no layer, for an unknown cause. So the zero of these shifts is unsure by about that much, and those from the blank were mostly more negative than the measured ones.", "threshold_shift_of_all_cells_V": {"mean": -0.625, "standard_error": 0.087, "cells": 96, "mean_from_the_stack_with_no_layer": -0.365}, "r2SCAN": {"vacuum_step_hafnia_less_silica_eV": -1.038, "slab_gap_eV": 2.423, "highest_filled_state_shares": {"O": 0.95, "Si": 0.0, "Hf": 0.05, "Hg": 0.0}, "lowest_empty_state_shares": {"O": 0.5, "Si": 0.04, "Hf": 0.01, "Hg": 0.45}, "threshold_shift_V": -0.373, "largest_force_left_eV_per_angstrom": 0.98, "dopants": {"Hg": {"effective_coordination_number": 2.53, "oxygen_bond_angstrom": 2.106, "share_of_its_oxygens_on_Si": 0.8, "share_of_its_oxygens_on_Hf": 0.4}}, "Si_O_Si_bridges": 42, "oxygens_on_one_Si": 12, "O_O_bonds": 0}, "structure_from_the_learned_potentials": {"cell_angstrom": [10.5, 10.5, 28.0], "elements": "O Si O Si O O Si Si O Si O Si O O O O Si O O O O Si Si O O O Si O O O O O Si O O O O Si O O O O Si O O Si Si Si O O O Si O O Si O O O O O O Si Si O O O O O Si Si Si Si O Hf O O Hf O O O Hf Hf O O O Hf O Hf O Hf O O Hf O O O O Hf O O O O O Hf Hf O O Hf Hf O O Hf Hf O Hf O O Hf O O O O O O O O Hf O Hf O Hf O O O O O O Hf O O O Hf Hf Hf Hg O O Hg O Hg O Hg", "tags": "00111000011111000101011110011001010101110110101111110011011000000000001111222222211212111121222212111111212122222222212111122221112212121111211111111111", "positions_angstrom": [[10.264, 2.8, 5.447], [2.263, 7.018, 6.991], [2.632, 7.476, 16.867], [6.422, 7.48, 15.357], [9.144, 5.154, 17.186], [3.798, 2.827, 8.236], [10.419, 5.594, 7.487], [8.931, 3.667, 5.956], [3.517, 6.931, 5.988], [1.724, 7.154, 15.495], [4.694, 1.11, 10.144], [3.862, 2.467, 9.833], [4.425, 5.623, 12.596], [6.116, 9.17, 10.573], [2.628, 7.058, 8.572], [5.298, 7.05, 7.812], [6.586, 6.3, 8.404], [7.233, 3.156, 11.76], [7.691, 7.498, 8.469], [8.983, 6.389, 10.52], [1.378, 5.684, 6.808], [10.331, 0.895, 12.406], [4.168, 6.101, 14.152], [9.175, 2.543, 9.957], [0.219, 0.393, 13.892], [4.754, 1.205, 6.295], [3.985, 2.627, 6.632], [7.216, 0.998, 10.105], [0.453, 2.388, 12.233], [5.816, 10.239, 8.265], [1.142, 0.468, 6.077], [1.006, 8.473, 14.993], [9.658, 3.0, 8.517], [2.649, 1.304, 13.146], [2.437, 2.69, 6.083], [2.556, 3.858, 12.541], [10.167, 6.987, 8.263], [5.732, 7.608, 10.9], [4.36, 3.844, 10.589], [5.074, 7.435, 14.46], [7.506, 3.908, 5.169], [1.505, 8.268, 10.542], [5.937, 0.098, 9.824], [3.308, 9.922, 7.387], [0.492, 0.04, 11.169], [5.055, 7.336, 6.225], [0.55, 9.47, 9.973], [9.068, 7.461, 9.343], [6.074, 6.232, 9.943], [7.393, 8.799, 15.388], [9.518, 8.935, 9.821], [3.467, 4.781, 11.601], [1.452, 8.335, 6.483], [1.031, 9.946, 8.484], [2.698, 7.241, 10.164], [2.428, 2.175, 10.524], [5.306, 8.948, 6.001], [2.46, 5.77, 10.801], [4.104, 7.742, 10.773], [5.923, 6.235, 5.359], [10.247, 4.506, 8.669], [1.723, 9.815, 7.062], [6.281, 4.722, 5.931], [6.855, 5.044, 7.42], [4.933, 3.802, 6.003], [8.547, 2.899, 7.338], [9.44, 5.187, 6.266], [0.447, 2.175, 7.932], [0.943, 2.064, 6.362], [4.836, 10.209, 6.96], [2.061, 2.381, 12.108], [8.063, 2.011, 11.03], [2.519, 4.56, 17.345], [2.054, 1.216, 15.06], [0.593, 6.356, 22.767], [0.588, 8.798, 22.829], [9.342, 2.41, 22.406], [2.338, 6.405, 20.808], [4.088, 6.355, 22.766], [2.34, 1.158, 20.824], [2.339, 7.651, 22.398], [4.319, 3.64, 16.695], [8.98, 0.105, 17.064], [9.339, 9.13, 21.016], [5.747, 10.238, 17.319], [5.842, 2.41, 22.406], [3.986, 10.354, 19.17], [5.814, 1.318, 18.616], [7.433, 7.69, 18.949], [2.55, 6.179, 18.577], [5.836, 6.409, 20.808], [6.11, 2.52, 16.964], [0.592, 4.992, 21.29], [2.34, 3.876, 21.009], [7.59, 8.798, 22.831], [0.59, 3.554, 22.825], [5.774, 7.719, 16.914], [9.339, 7.654, 22.399], [9.365, 7.97, 17.37], [0.767, 5.886, 15.922], [2.552, 0.039, 16.908], [0.975, 2.74, 15.57], [3.643, 2.174, 15.606], [9.187, 6.533, 18.66], [4.09, 10.244, 21.307], [0.573, 0.078, 19.202], [9.342, 6.406, 20.812], [0.479, 3.966, 17.019], [7.591, 10.246, 21.309], [5.841, 3.88, 21.011], [7.591, 1.112, 22.784], [2.34, 2.408, 22.407], [0.59, 10.244, 21.307], [9.344, 3.876, 21.007], [7.593, 4.992, 21.288], [0.593, 1.111, 22.783], [4.088, 8.796, 22.827], [9.388, 1.285, 18.602], [4.091, 1.11, 22.782], [7.607, 10.445, 19.181], [5.879, 5.006, 17.341], [0.844, 2.554, 18.494], [4.002, 2.341, 18.477], [5.841, 9.134, 21.019], [7.593, 3.555, 22.821], [5.84, 1.162, 20.824], [5.839, 7.652, 22.398], [8.747, 1.052, 12.161], [7.641, 9.166, 17.52], [7.564, 2.437, 19.064], [4.09, 4.992, 21.29], [2.339, 9.131, 21.016], [7.592, 5.191, 19.206], [9.341, 1.157, 20.826], [2.65, 6.637, 14.265], [7.588, 6.358, 22.762], [4.144, 5.194, 19.245], [2.288, 1.166, 18.687], [0.598, 5.608, 19.01], [4.435, 4.88, 15.126], [4.089, 3.553, 22.823], [7.563, 3.81, 17.62], [4.043, 9.146, 17.501], [5.792, 6.467, 18.687], [7.026, 5.136, 12.025], [4.074, 7.685, 18.87], [9.248, 2.74, 17.153], [9.596, 9.467, 15.137], [6.613, 7.174, 12.181], [9.328, 6.284, 15.033], [7.245, 6.12, 15.123], [9.719, 6.568, 12.47]]}, "structure_after_r2SCAN": {"cell_angstrom": [10.5, 10.5, 28.0], "elements": "O Si O Si O O Si Si O Si O Si O O O O Si O O O O Si Si O O O Si O O O O O Si O O O O Si O O O O Si O O Si Si Si O O O Si O O Si O O O O O O Si Si O O O O O Si Si Si Si O Hf O O Hf O O O Hf Hf O O O Hf O Hf O Hf O O Hf O O O O Hf O O O O O Hf Hf O O Hf Hf O O Hf Hf O Hf O O Hf O O O O O O O O Hf O Hf O Hf O O O O O O Hf O O O Hf Hf Hf Hg O O Hg O Hg O Hg", "tags": "00111000011111000101011110011001010101110110101111110011011000000000001111222222211212111121222212111111212122222222212111122221112212121111211111111111", "positions_angstrom": [[10.264, 2.8, 5.447], [2.263, 7.018, 6.991], [1.817, 7.002, 16.549], [5.988, 7.221, 15.101], [8.687, 4.582, 17.009], [3.798, 2.827, 8.236], [10.419, 5.594, 7.487], [8.931, 3.667, 5.956], [3.517, 6.931, 5.988], [1.056, 6.589, 15.142], [4.453, 0.963, 10.106], [3.723, 2.383, 9.801], [4.253, 5.398, 12.672], [6.04, 9.171, 10.579], [2.628, 7.058, 8.572], [5.298, 7.05, 7.812], [6.586, 6.3, 8.404], [7.375, 3.2, 11.879], [7.691, 7.498, 8.469], [9.059, 6.608, 10.709], [1.378, 5.684, 6.808], [10.184, 0.742, 12.297], [3.663, 5.896, 14.132], [9.114, 2.488, 9.922], [0.019, -0.005, 13.699], [4.754, 1.205, 6.295], [3.985, 2.627, 6.632], [6.961, 1.148, 10.14], [0.267, 2.249, 12.248], [5.816, 10.239, 8.265], [1.142, 0.468, 6.077], [0.017, 7.677, 14.461], [9.658, 3.0, 8.517], [2.445, 1.092, 12.959], [2.437, 2.69, 6.083], [2.34, 3.723, 12.471], [10.167, 6.987, 8.263], [5.656, 7.608, 10.908], [4.261, 3.7, 10.631], [4.497, 7.292, 14.446], [7.506, 3.908, 5.169], [1.422, 8.195, 10.525], [5.808, 0.097, 9.828], [3.308, 9.922, 7.387], [0.471, 0.007, 11.094], [5.055, 7.336, 6.225], [0.532, 9.438, 9.92], [9.069, 7.491, 9.344], [6.077, 6.251, 9.95], [7.012, 8.473, 15.164], [9.482, 8.997, 9.727], [3.325, 4.635, 11.591], [1.452, 8.335, 6.483], [1.031, 9.946, 8.484], [2.643, 7.173, 10.163], [2.236, 2.152, 10.412], [5.306, 8.948, 6.001], [2.405, 5.69, 10.765], [4.03, 7.69, 10.799], [5.923, 6.235, 5.359], [10.247, 4.506, 8.669], [1.723, 9.815, 7.062], [6.281, 4.722, 5.931], [6.855, 5.044, 7.42], [4.933, 3.802, 6.003], [8.547, 2.899, 7.338], [9.44, 5.187, 6.266], [0.447, 2.175, 7.932], [0.943, 2.064, 6.362], [4.836, 10.209, 6.96], [1.871, 2.25, 12.008], [7.984, 2.022, 11.011], [1.938, 4.064, 17.166], [1.876, 0.902, 14.879], [0.111, 5.764, 22.545], [0.106, 8.206, 22.607], [8.86, 1.818, 22.184], [1.856, 5.813, 20.586], [3.606, 5.763, 22.543], [1.858, 0.566, 20.602], [1.857, 7.059, 22.175], [3.873, 3.329, 16.713], [8.516, -0.451, 16.882], [8.857, 8.538, 20.793], [5.275, 9.735, 17.092], [5.36, 1.818, 22.184], [3.472, 9.763, 18.91], [5.335, 0.778, 18.43], [6.969, 7.146, 18.829], [2.026, 5.678, 18.354], [5.354, 5.817, 20.586], [5.603, 2.035, 16.856], [0.11, 4.4, 21.068], [1.858, 3.284, 20.787], [7.108, 8.206, 22.608], [0.108, 2.962, 22.603], [5.502, 7.244, 16.715], [8.857, 7.062, 22.177], [8.853, 7.377, 17.148], [0.173, 5.224, 15.415], [2.182, -0.396, 16.581], [0.571, 2.198, 15.425], [3.338, 1.976, 15.423], [8.705, 5.969, 18.478], [3.608, 9.652, 21.084], [0.114, -0.51, 18.958], [8.86, 5.814, 20.59], [-0.022, 3.402, 16.847], [7.109, 9.654, 21.087], [5.359, 3.288, 20.789], [7.109, 0.52, 22.561], [1.858, 1.815, 22.185], [0.108, 9.652, 21.085], [8.862, 3.284, 20.785], [7.111, 4.4, 21.066], [0.111, 0.518, 22.561], [3.606, 8.204, 22.605], [8.937, 0.725, 18.434], [3.609, 0.518, 22.56], [7.137, 9.882, 18.965], [5.556, 4.534, 17.089], [0.336, 2.003, 18.342], [3.497, 1.809, 18.318], [5.359, 8.542, 20.797], [7.111, 2.963, 22.599], [5.358, 0.57, 20.602], [5.357, 7.06, 22.175], [8.609, 0.902, 12.038], [7.2, 8.582, 17.368], [7.113, 1.863, 18.899], [3.608, 4.4, 21.068], [1.857, 8.538, 20.794], [7.123, 4.632, 19.004], [8.859, 0.564, 20.604], [2.112, 6.4, 13.919], [7.106, 5.765, 22.539], [3.675, 4.638, 18.926], [1.805, 0.624, 18.492], [0.102, 5.067, 18.789], [3.76, 4.808, 15.273], [3.607, 2.961, 22.601], [7.127, 3.225, 17.463], [3.586, 8.673, 17.202], [5.35, 5.946, 18.469], [6.964, 5.148, 12.04], [3.57, 7.112, 18.449], [8.778, 2.143, 16.938], [8.998, 9.665, 14.858], [6.439, 7.164, 12.242], [8.682, 5.711, 14.944], [6.688, 5.825, 14.698], [9.893, 7.149, 12.498]]}, "run_times": ["melt and quench of 2 cells with the learned potential PET-MAD, 64 runs (152 atoms): 1,968 to 5,319 s each on 4 vCPUs (AMD EPYC, Intel Xeon).", "r²SCAN relaxation, 122 runs (152 atoms): 125 to 1,780 s each on 16 vCPUs (AMD EPYC, Intel Xeon).", "HSE06 single point, 4 runs (152 atoms): 335 to 426 s each on 16 vCPUs (AMD EPYC)."]}